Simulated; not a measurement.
{"formula": "Zr(PO4)F", "space_group": "C2/c", "property": "large polarons", "method": {"name": "r²SCAN, by Fröhlich's model and Feynman's solution of it, from the band masses, the Born charges and the vibrations at Γ", "program": "dft", "known_error": "In our tests on six simple semiconductors and halides, the electrons' coupling lay within 20% of the value that follows from measurements in five (listed by Devreese, arXiv:cond-mat/0004497) and was half of it in CuCl (whose measured phonon we took from memory), and holes, edges of d or f bands and compounds of Pb, Bi or Po weren't tested."}, "notes": ["Masses are in electron masses, at the polar phonons' energy from each band edge, and α is the Fröhlich coupling. The model leaves out short-range forces, which can trap a carrier whatever its α.", "Here k is in the reciprocal vectors of the cell that is given.", "The remaining notes are on the crystal's structure and ground state.", "The gap in r²SCAN is typically 20 to 30% too narrow, by our tests."], "values": {"electron_frohlich_coupling": 4.75, "electron_polaron_binding_meV": 396, "electron_polaron_mass_m_e": null, "hole_frohlich_coupling": null, "hole_polaron_binding_meV": null, "hole_polaron_mass_m_e": null, "mean_longitudinal_polar_phonon_meV": 77}, "structure": {"cell": {"a": 7.717, "b": 7.373, "c": 7.715, "beta": 117.81}, "sites": [["Zr", "4c", 0.25, 0.25, 0], ["P", "4e", 0, 0.1303, 0.25], ["O", "8f", 0.0978, 0.2494, 0.1585], ["O", "8f", 0.1553, 0.0084, 0.408], ["F", "4e", 0, 0.6632, 0.25]], "relaxed_in": "r²SCAN", "starting_structure": "a guess, made by putting other elements into another crystal's structure, and relaxing or resizing it with learned potentials"}, "ground_state": {"method": "r²SCAN", "program": "dft", "energy_above_hull_meV_per_atom": 7, "magnetic_order": "none"}, "notes_on_the_results": {"notes": ["ε∞ is 2.94 and ε₀ is 9.59, and 1/ε∞ − 1/ε₀, as a mean over directions, is 0.236. The longitudinal polar modes that screen most lie between 37 and 147 meV. One mean stands for them only roughly.", "Electrons, at the zone-boundary point k = (0.5, 0.5, −0.5): the conductivity mass is 2.2, and α uses ⟨√m⟩² = 2.2. Summed over the polar modes, α is 4.75, and with a mean phonon of 78 meV the length √(ħ/2mω) is 4.8 Å. The polaron is bound by 396 meV, and its mass is 10. With the band's anisotropy, the coupling adds to the polaron's mass, to first order, as α = 5.68 would in a round band. By direction and band, the masses run from about 1.2 to 9.4 or more, so one mass stands for them only roughly. The polaron's mass counts as no value, since at so strong a coupling it rises steeply with any error in α, and the carrier may trap itself.", "Holes, at a point near k = (0.01, 0, −0.22): the conductivity mass is 8.4, and α uses ⟨√m⟩² = 8.5. Summed over the polar modes, α is 9.60, and with a mean phonon of 77 meV the length √(ħ/2mω) is 2.4 Å. The polaron is bound by 973 meV, and its mass is 790. By direction and band, the masses run from about 3.9 to 16 or more, so one mass stands for them only roughly. The polaron's binding and mass are unsure, since so strongly coupled a carrier may well trap itself and hop, which a large polaron's model doesn't describe. Many carriers would lie further from the edge than the band was followed, so the conductivity mass and the polaron's mass are rough. None of these numbers for the holes counts as a value, since in r²SCAN another valley at the zone-boundary point k = (0.5, 0.5, 0), or a flat stretch of the band, lies within 0.05 eV of their edge, and the model leaves that out.", "Each band within 0.12 eV of an edge is calculated out to 0.4 Å⁻¹ from it, and interpolated smoothly between the calculated directions. The conductivity mass is from the carriers' mean squared speed in those bands, by Boltzmann's weights. Their kT is set to two fifths of the phonons' energy, so that a parabolic band's current would be carried at that energy.", "For the coupling and the range of masses, a band is taken as a parabola in each direction, which understates α and the polaron's mass where it flattens further out. Where it doesn't reach the phonons' energy, the parabola is fitted where it comes nearest to that, and is rough. In the coupling, a split-off band counts by its Boltzmann factor at 300 K, or is left out if it's over 0.04 eV away and flat in some direction. A polaron's mass is the conductivity mass times the factor that Feynman's whole solution gives for the ellipsoid that best fits its band."]}, "run_times": {"this_property": ["r²SCAN DFPT Γ-point phonons, permittivity and Born charges with their ground state (14 atoms, 45 k-points, further k-points of its own for the field's response): 35 s on 16 vCPUs (Intel Xeon).", "r²SCAN single point with band energies, 2 runs (14 atoms, 45 k-points): 14 s (bands at 197 k-points) and 18 s (bands at 189 k-points) on 16 vCPUs (Intel Xeon).", "r²SCAN single point with band energies, 7 runs (14 atoms, 45 k-points): from 8 s (bands at 6 k-points) to 12 s (bands at 30 k-points) on 4 vCPUs (Intel Xeon), summing to 67 s.", "r²SCAN single point with band energies, 6 runs (14 atoms, 45 k-points, bands at 15 k-points): 7 to 18 s each on 4 vCPUs (Intel Xeon), summing to 77 s.", "Together these used 27 vCPU-minutes."]}}